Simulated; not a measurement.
{"formula": "Ac2AuIrO8", "space_group": "P-1", "property": "refractive index and optical absorption", "method": {"name": "r²SCAN by independent particles, moved to HSE06's gap, without excitons, local fields, phonons or spin–orbit coupling", "program": "dft", "known_error": "We have no test on magnets, and in our tests on 54 other crystals with direct gaps over 1.2 eV, it missed the refractive index measured below the gap by 3% on average."}, "notes": ["Spin–orbit coupling, which is left out, may change the gap and this spectrum.", "The onsets share the error of HSE06's gap. In our one test on a magnet of a 4d or 5d metal HSE06's gap was about 2 eV wider than the measured one, and in 44 magnetic insulators of 3d metals it missed by 0.7 eV on average.", "The remaining notes are on the crystal's structure and ground state.", "The magnetic orders were compared without spin–orbit coupling, which is strong on Ir, and can change which is lowest.", "r²SCAN can choose the wrong magnetic order, or give one to a crystal that really has none."], "caution": "Some of these results are doubtful; see the notes after them.", "values": {"refractive_index_at_long_wavelengths": 3.03, "electronic_permittivity": 9.15, "refractive_index_at_589_nm": 3.0, "refractive_index_at_589_nm_by_polarisation": {"at 27° from a": 2.24, "at 29° from c": 2.92, "at 25° from b": 3.73}, "birefringence_at_long_wavelengths": 0.568, "birefringence_at_589_nm": 1.485, "abbe_number": null, "onset_of_direct_absorption_at_1_per_μm_eV": 1.13, "onset_above_band_gap_eV": 0.09, "onset_of_direct_absorption_at_10_per_μm_eV": 1.18, "direct_absorption_at_589_nm_per_μm": 25, "efficiency_of_an_ideal_solar_cell_0.5_μm_thick_by_direct_absorption_percent": 29.8}, "structure": {"cell": {"a": 4.452, "b": 5.401, "c": 7.219, "alpha": 84.43, "beta": 87.54, "gamma": 84.28}, "sites": [["Au", "1a", 0, 0, 0], ["Ac", "2i", 0.306, 0.4852, 0.7537], ["Ir", "1b", 0, 0, 0.5], ["O", "2i", 0.2037, 0.0081, 0.7449], ["O", "2i", 0.2, 0.2636, 0.3855], ["O", "2i", 0.2192, 0.6621, 0.0622], ["O", "2i", 0.3065, 0.7654, 0.4377]], "relaxed_in": "r²SCAN", "starting_structure": "a calculated one from the Alexandria database"}, "ground_state": {"method": "r²SCAN", "program": "dft", "energy_above_hull_meV_per_atom": 60, "magnetic_order": "antiferromagnetic"}, "notes_on_the_results": {"notes": ["Every transition is moved up by 0.85 eV, which makes the least direct gap 1.13 eV, as in HSE06. The band gap in HSE06 is 1.04 eV, and without phonons nothing is absorbed between the two.", "The transition across r²SCAN's least direct gap is forbidden or nearly so: its Kane energy 2|p|²/m is under 0.01 eV. No transition at that point up to 3.0 eV higher has a mean Kane energy of 1 eV. But absorption is strong just above that gap, so the transition across the least direct gap doesn't describe the edge.", "Up to 8 eV, the mean ε₂, smoothed by 0.1 eV, has peaks of 4.2 at 1.3 eV, 7.5 at 2.2 eV, 6.9 at 3.1 eV and 4.5 at 5.0 eV.", "Light of 589 nm lies above the direct gap, so the index there is the real part of a complex one, which we haven't tested and which can change fast with the wavelength. The mean index doesn't rise from 656 nm to 486, where it is 3.20 and 2.61, so it has no Abbe number.", "Sunlight (AM1.5G) offers 46.0 mA/cm² above the band gap of 1.04 eV, of which a film 500 nm thick on a mirror, with no reflection at its front, absorbs 43.2 by direct transitions. With only the radiative loss of a perfect absorber with that gap, a film's efficiency would be 29.8%. That is as uncertain as the absorption near the edge.", "The shift exceeds the gap that it corrects, so the strength of the absorption near the edge is uncertain. Where that absorption is strong, the index is uncertain too, even at long wavelengths. In a magnet one shift for all transitions is crude, and those within an ion's own shell, which colour many such crystals, are missing. If p, d or f levels of Au and Ir form a band edge, spin–orbit coupling mixes them, which can brighten a weak or forbidden transition, though not one that parity forbids.", "HSE06 can hold up moments and open a false gap in a compound of a 4d or 5d metal that is really a metal, as many ruthenates and molybdates are.", "The remaining notes are on the crystal's structure and ground state.", "Without a U, the gap in r²SCAN of a compound with moments on an open d shell can be several times too narrow."]}, "run_times": {"this_property": ["HSE06 single point with band energies (24 atoms, 12 k-points, bands at 5 k-points, spin-polarised): 24 s on 32 vCPUs (AMD EPYC).", "r²SCAN single point with independent-particle optics, 2 runs (24 atoms, 270 k-points, spin-polarised): 4.5 min (1 k-point for the optics, 86 empty bands) and 2.2 h (131 empty bands, k·p interpolation between the k-points) on 16 vCPUs (Intel Xeon).", "Together these used 37 vCPU-hours."]}}